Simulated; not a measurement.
{"material": "KNbO₃/La₀.₅Bi₀.₅GaO₃ on La₀.₅Bi₀.₅GaO₃(001)", "family": "junctions of perovskite oxides", "design": {"substrate": "La0.5Bi0.5GaO3", "face": "001", "first": "KNbO3", "second": "La0.5Bi0.5GaO3"}, "junction": "KNbO₃/La₀.₅Bi₀.₅GaO₃ on La₀.₅Bi₀.₅GaO₃(001)", "structure": "perovskite", "substrate": "La₀.₅Bi₀.₅GaO₃", "face": "(001)", "method": {"program": "dft", "version": "0.2.0 for most permittivities and relaxations of superlattices", "settings": "PAW at 520 eV. Each layer is relaxed in r²SCAN as a strained bulk crystal. Its band edges are those of a dielectric-dependent hybrid, which is PBE0 with its share of exact exchange set once to the inverse of the layer's electronic permittivity in r²SCAN. r²SCAN adds the shifts from a finer k-mesh and from spin–orbit coupling. The potentials at the atoms of an r²SCAN superlattice line up the two layers, whose middles are held while the interfaces relax, and the barriers are the mean of its two interfaces'."}, "check_against_measurements": {"summary": "The barrier for holes was compared with five measured junctions (Schafranek et al., 2011; Treske et al., 2015; Baniecki et al., 2017; Kim et al., 2019; Hoffmann et al., 2026), which are too few for a verdict. Two of the five are photoemission values that their authors think 0.3 and 0.4 eV too small, and two more junctions were left out since laboratories disagree. Its mean error was 0.58 eV in a value, more than the measured values' mean size of 0.34 eV, and 0.43 eV in a change between two junctions, which beats predicting no change (0.73 eV) only through one of the five. Two barriers calculated as 1.1 eV were measured as 0.16 and 0.30 eV, and one calculated as −0.54 eV as 0.15 eV. HSE06, which hadn't been chosen beforehand, did better on the same five, with 0.37 eV in a value and 0.16 eV in a change. The barrier for electrons did worse than predicting no change, with a mean error of 1.2 eV on six junctions, whose values were derived from valence offsets and gaps, or from tunnelling fits that their authors call underestimates (Kim et al., 2017 and 2019; Cho et al., 2021). Alloys and the gaps are unchecked.", "properties": {"barrier for holes": {"bar": "missed, with too few cases, an error in a change of 0.43 eV, against a bar of 0.35 and 0.73 for predicting no change, and an error in a value of 0.58 eV, against a bar of 0.17", "least_change_taken_as_resolved": "0.75 eV"}}, "failed": {"barrier for electrons": "an error in a change of 0.83 eV, against a bar of 0.13 and 0.27 for predicting no change"}}, "warnings": "An alloy is one small ordered cell, the interfaces are undoped, and the atoms don't vibrate. Whether a layer could be grown, or would relax its strain, separate or take another structure, is untested. Each bulk layer keeps a centre of inversion, so a ferroelectric is calculated unpolarised. The superlattice's free planes can polarise. In five junctions with a titanate, barring their moves in the plane changed the r²SCAN line-up by up to 0.05 eV. Relaxed in the DFT code's r²SCAN, eleven alloys' lattice constants lay from 0.1% below to 0.8% above the interpolated ones, so an alloy's strains can be out by that much. Two B cations in equal amounts are in rock-salt order, whose gap may be far from a random alloy's. The layers share an AO plane at one interface and a BO₂ plane at the other, and the barriers are the mean of the two. Those planes leave no charge even where the cations' valences differ, so any electron gas is left out.", "definitions": "The barrier for electrons is the second layer's conduction edge less the first's, and that for holes is the first's valence edge less the second's. Of the four methods, the last is the result, and the only one that the check against measurements speaks of. The substrate only sets the lattice in the plane. Strain is positive under tension, against a lattice that in an alloy is interpolated linearly between calculated ones.", "barriers_from_the_first_layer_into_the_second_eV": {"r²SCAN": {"electrons": 2.439, "holes": -0.605}, "HSE06": {"electrons": 2.452, "holes": -0.754}, "dielectric-dependent hybrid": {"electrons": 2.465, "holes": -0.661}, "that hybrid with spin–orbit coupling": {"electrons": 1.738, "holes": -0.65}}, "calculated_alignment": "staggered (type II)", "layers": [{"material": "KNbO₃", "is_an_ordered_model_of_an_alloy": false, "strains_along_the_cell_vectors_in_the_plane_percent": [-2.74, -2.74], "principal_strains_in_the_plane_percent": [-2.74, -2.74], "strain_along_the_growth_percent": 1.12, "mean_bonds_A": {"Nb–O": 1.969}, "mean_B_O_B_angles_degrees": {"in the plane": 180.0, "across the plane": 180.0}, "electronic_permittivity_r2scan": 5.61, "share_of_exact_exchange": 0.178, "orbitals_of_the_edges_r2scan": {"valence": {"O 2p": 0.999}, "conduction": {"Nb 4d": 1.0}}, "gap_eV": {"r²SCAN": 2.011, "HSE06": 2.906, "dielectric-dependent hybrid": 3.039, "that hybrid with spin–orbit coupling": 2.994}, "structure_before_relaxing_A": {"symbols": ["O", "O", "O", "O", "O", "O", "O", "O", "O", "O", "O", "O", "Nb", "Nb", "Nb", "Nb", "K", "K", "K", "K"], "cell": [[5.497, 0.0, 0.0], [0.0, 5.497, 0.0], [0.0, 0.0, 8.126459]], "positions": [[1.236825, 1.511675, -0.20319], [3.985325, 1.236825, 0.20319], [1.511675, 4.260175, -0.20319], [4.260175, 3.985325, 0.20319], [0.274811, 0.0, 2.031615], [2.473689, 2.7485, 2.031615], [1.236825, 1.511675, 4.26642], [3.985325, 1.236825, 3.860039], [1.511675, 4.260175, 4.26642], [4.260175, 3.985325, 3.860039], [-0.274811, 0.0, 6.094844], [3.023311, 2.7485, 6.094844], [0.0, 0.0, 0.0], [2.7485, 2.7485, 0.0], [0.0, 0.0, 4.063229], [2.7485, 2.7485, 4.063229], [2.7485, 0.0, 2.031615], [0.0, 2.7485, 2.031615], [2.7485, 0.0, 6.094844], [0.0, 2.7485, 6.094844]]}, "structure_after_relaxing_A": {"symbols": ["O", "O", "O", "O", "O", "O", "O", "O", "O", "O", "O", "O", "Nb", "Nb", "Nb", "Nb", "K", "K", "K", "K"], "cell": [[5.497, 0.0, 0.0], [0.0, 5.497, 0.0], [0.0, 0.0, 8.081691]], "positions": [[1.37391, 1.37459, 8.081754], [4.12241, 1.37391, -6.3e-05], [1.37459, 4.12309, 8.081754], [4.12309, 4.12241, -6.3e-05], [-5.2e-05, 1e-06, 2.020423], [2.748552, 2.748501, 2.020423], [1.37391, 1.37459, 4.040782], [4.12241, 1.37391, 4.040908], [1.37459, 4.12309, 4.040782], [4.12309, 4.12241, 4.040908], [5.497052, -1e-06, 6.061268], [2.748448, 2.748499, 6.061268], [0.0, -0.0, 0.0], [2.7485, 2.7485, 0.0], [0.0, -0.0, 4.040845], [2.7485, 2.7485, 4.040845], [2.748511, -6e-06, 2.020423], [-1.1e-05, 2.748494, 2.020423], [2.748489, 6e-06, 6.061268], [1.1e-05, 2.748506, 6.061268]]}}, {"material": "La₀.₅Bi₀.₅GaO₃", "is_an_ordered_model_of_an_alloy": true, "strains_along_the_cell_vectors_in_the_plane_percent": [0.0, 0.0], "principal_strains_in_the_plane_percent": [0.0, 0.0], "strain_along_the_growth_percent": 0.23, "mean_bonds_A": {"Ga–O": 1.99}, "mean_B_O_B_angles_degrees": {"in the plane": 155.5, "across the plane": 155.4}, "electronic_permittivity_r2scan": 5.34, "share_of_exact_exchange": 0.187, "orbitals_of_the_edges_r2scan": {"valence": {"O 2p": 0.841, "La 4f": 0.006, "Bi 6s": 0.134}, "conduction": {"O 2s": 0.064, "O 2p": 0.128, "Ga 4p": 0.022, "La 5d": 0.074, "La 4f": 0.077, "Bi 6p": 0.629}}, "gap_eV": {"r²SCAN": 3.845, "HSE06": 4.605, "dielectric-dependent hybrid": 4.843, "that hybrid with spin–orbit coupling": 4.082}, "structure_before_relaxing_A": {"symbols": ["O", "O", "O", "O", "O", "O", "O", "O", "O", "O", "O", "O", "Ga", "Ga", "Ga", "Ga", "La", "Bi", "La", "Bi"], "cell": [[5.497, 0.0, 0.0], [0.0, 5.497, 0.0], [0.0, 0.0, 7.774]], "positions": [[1.236825, 1.511675, -0.194348], [3.985325, 1.236825, 0.194348], [1.511675, 4.260175, -0.194348], [4.260175, 3.985325, 0.194348], [0.274852, 0.0, 1.9435], [2.473648, 2.7485, 1.9435], [1.236825, 1.511675, 4.081348], [3.985325, 1.236825, 3.692652], [1.511675, 4.260175, 4.081348], [4.260175, 3.985325, 3.692652], [-0.274852, 0.0, 5.8305], [3.023352, 2.7485, 5.8305], [0.0, 0.0, 0.0], [2.7485, 2.7485, 0.0], [0.0, 0.0, 3.887], [2.7485, 2.7485, 3.887], [2.7485, 0.0, 1.9435], [0.0, 2.7485, 1.9435], [2.7485, 0.0, 5.8305], [0.0, 2.7485, 5.8305]]}, "structure_after_relaxing_A": {"symbols": ["O", "O", "O", "O", "O", "O", "O", "O", "O", "O", "O", "O", "Ga", "Ga", "Ga", "Ga", "La", "Bi", "La", "Bi"], "cell": [[5.497, 0.0, 0.0], [0.0, 5.497, 0.0], [0.0, 0.0, 7.791806]], "positions": [[1.163069, 1.584994, 7.469744], [3.906419, 1.161682, 0.267566], [1.590581, 4.335318, 7.524239], [4.333931, 3.912006, 0.322061], [0.373529, 0.149759, 1.947951], [2.302505, 2.785338, 1.947951], [1.163069, 1.584994, 4.217964], [3.906419, 1.161682, 3.628336], [1.590581, 4.335318, 4.163469], [4.333931, 3.912006, 3.573842], [5.123471, -0.149759, 5.843854], [3.194495, 2.711662, 5.843854], [-0.0, -0.0, 0.0], [2.7485, 2.7485, 0.0], [-0.0, -0.0, 3.895903], [2.7485, 2.7485, 3.895903], [2.793052, -0.176911, 1.947951], [-0.011001, 2.513268, 1.947951], [2.703948, 0.176911, 5.843854], [0.011001, 2.983732, 5.843854]]}}], "superlattice": {"thicknesses_A": {"KNbO₃": 22.2, "La₀.₅Bi₀.₅GaO₃": 25.3}, "atoms_held": [1, 3, 6, 8, 11, 14, 17, 20, 23, 26, 29, 31, 34, 36, 39, 42, 45, 48, 51, 53, 56, 59, 63, 66, 70, 73, 76, 79, 82, 85, 89, 92, 95, 98, 102, 105, 108, 111, 115, 118], "structure_before_relaxing_A": {"symbols": ["O", "O", "O", "O", "O", "O", "O", "O", "O", "O", "O", "O", "O", "O", "O", "O", "O", "O", "O", "O", "O", "O", "O", "O", "O", "O", "O", "O", "O", "O", "O", "O", "O", "Nb", "Nb", "Nb", "Nb", "Nb", "Nb", "Nb", "Nb", "Nb", "Nb", "Nb", "K", "K", "K", "K", "K", "K", "K", "K", "K", "K", "K", "O", "O", "O", "O", "O", "O", "O", "O", "O", "O", "O", "O", "O", "O", "O", "O", "O", "O", "O", "O", "O", "O", "O", "O", "O", "O", "O", "O", "O", "O", "O", "O", "O", "O", "O", "O", "O", "O", "O", "Ga", "Ga", "Ga", "Ga", "Ga", "Ga", "Ga", "Ga", "Ga", "Ga", "Ga", "Ga", "Ga", "La", "La", "La", "Bi", "Bi", "Bi", "La", "La", "La", "La", "Bi", "Bi", "Bi"], "cell": [[5.497, 0.0, 0.0], [0.0, 5.497, 0.0], [0.0, 0.0, 47.54802]], "positions": [[1.37391, 1.37459, 6.3e-05], [1.37391, 1.37459, 8.081754], [1.37391, 1.37459, 16.163445], [4.12241, 1.37391, 8.081628], [4.12241, 1.37391, 16.163319], [1.37459, 4.12309, 6.3e-05], [1.37459, 4.12309, 8.081754], [1.37459, 4.12309, 16.163445], [4.12309, 4.12241, 8.081628], [4.12309, 4.12241, 16.163319], [5.496948, 1e-06, 2.020423], [5.496948, 1e-06, 10.102114], [5.496948, 1e-06, 18.183805], [2.748552, 2.748501, 2.020423], [2.748552, 2.748501, 10.102114], [2.748552, 2.748501, 18.183805], [1.37391, 1.37459, 4.040782], [1.37391, 1.37459, 12.122473], [1.37391, 1.37459, 20.204164], [4.12241, 1.37391, 4.040908], [4.12241, 1.37391, 12.122599], [4.12241, 1.37391, 20.20429], [1.37459, 4.12309, 4.040782], [1.37459, 4.12309, 12.122473], [1.37459, 4.12309, 20.204164], [4.12309, 4.12241, 4.040908], [4.12309, 4.12241, 12.122599], [4.12309, 4.12241, 20.20429], [5.2e-05, 5.496999, 6.061268], [5.2e-05, 5.496999, 14.142959], [2.748448, 2.748499, 6.061268], [2.748448, 2.748499, 14.142959], [2.748448, 2.748499, 22.22465], [-0.0, -0.0, 0.0], [-0.0, -0.0, 8.081691], [-0.0, -0.0, 16.163382], [2.7485, 2.7485, 8.081691], [2.7485, 2.7485, 16.163382], [-0.0, -0.0, 4.040845], [-0.0, -0.0, 12.122536], [-0.0, -0.0, 20.204227], [2.7485, 2.7485, 4.040845], [2.7485, 2.7485, 12.122536], [2.7485, 2.7485, 20.204227], [2.748511, 5.496994, 2.020423], [2.748511, 5.496994, 10.102114], [2.748511, 5.496994, 18.183805], [5.496989, 2.748494, 2.020423], [5.496989, 2.748494, 10.102114], [5.496989, 2.748494, 18.183805], [2.748489, 6e-06, 6.061268], [2.748489, 6e-06, 14.142959], [1.1e-05, 2.748506, 6.061268], [1.1e-05, 2.748506, 14.142959], [1.1e-05, 2.748506, 22.22465], [1.163069, 1.584994, 23.85054], [1.163069, 1.584994, 31.642346], [1.163069, 1.584994, 39.434152], [3.906419, 1.161682, 24.440168], [3.906419, 1.161682, 32.231974], [3.906419, 1.161682, 40.02378], [3.906419, 1.161682, 0.267566], [1.590581, 4.335318, 23.905035], [1.590581, 4.335318, 31.696841], [1.590581, 4.335318, 39.488647], [4.333931, 3.912006, 24.494663], [4.333931, 3.912006, 32.286469], [4.333931, 3.912006, 40.078275], [4.333931, 3.912006, 0.322061], [0.373529, 0.149759, 26.120553], [0.373529, 0.149759, 33.912359], [0.373529, 0.149759, 41.704165], [2.302505, 2.785338, 26.120553], [2.302505, 2.785338, 33.912359], [2.302505, 2.785338, 41.704165], [1.163069, 1.584994, 28.390566], [1.163069, 1.584994, 36.182372], [1.163069, 1.584994, 43.974178], [3.906419, 1.161682, 27.800938], [3.906419, 1.161682, 35.592744], [3.906419, 1.161682, 43.38455], [1.590581, 4.335318, 28.336071], [1.590581, 4.335318, 36.127877], [1.590581, 4.335318, 43.919683], [4.333931, 3.912006, 27.746444], [4.333931, 3.912006, 35.53825], [4.333931, 3.912006, 43.330056], [5.123471, 5.347241, 22.22465], [5.123471, 5.347241, 30.016456], [5.123471, 5.347241, 37.808262], [5.123471, 5.347241, 45.600068], [3.194495, 2.711662, 30.016456], [3.194495, 2.711662, 37.808262], [3.194495, 2.711662, 45.600068], [-0.0, -0.0, 24.172602], [-0.0, -0.0, 31.964408], [-0.0, -0.0, 39.756214], [2.7485, 2.7485, 24.172602], [2.7485, 2.7485, 31.964408], [2.7485, 2.7485, 39.756214], [2.7485, 2.7485, 0.0], [-0.0, -0.0, 28.068505], [-0.0, -0.0, 35.860311], [-0.0, -0.0, 43.652117], [2.7485, 2.7485, 28.068505], [2.7485, 2.7485, 35.860311], [2.7485, 2.7485, 43.652117], [2.793052, 5.320089, 26.120553], [2.793052, 5.320089, 33.912359], [2.793052, 5.320089, 41.704165], [5.485999, 2.513268, 26.120553], [5.485999, 2.513268, 33.912359], [5.485999, 2.513268, 41.704165], [2.703948, 0.176911, 22.22465], [2.703948, 0.176911, 30.016456], [2.703948, 0.176911, 37.808262], [2.703948, 0.176911, 45.600068], [0.011001, 2.983732, 30.016456], [0.011001, 2.983732, 37.808262], [0.011001, 2.983732, 45.600068]]}, "structure_after_relaxing_A": {"symbols": ["O", "O", "O", "O", "O", "O", "O", "O", "O", "O", "O", "O", "O", "O", "O", "O", "O", "O", "O", "O", "O", "O", "O", "O", "O", "O", "O", "O", "O", "O", "O", "O", "O", "Nb", "Nb", "Nb", "Nb", "Nb", "Nb", "Nb", "Nb", "Nb", "Nb", "Nb", "K", "K", "K", "K", "K", "K", "K", "K", "K", "K", "K", "O", "O", "O", "O", "O", "O", "O", "O", "O", "O", "O", "O", "O", "O", "O", "O", "O", "O", "O", "O", "O", "O", "O", "O", "O", "O", "O", "O", "O", "O", "O", "O", "O", "O", "O", "O", "O", "O", "O", "Ga", "Ga", "Ga", "Ga", "Ga", "Ga", "Ga", "Ga", "Ga", "Ga", "Ga", "Ga", "Ga", "La", "La", "La", "Bi", "Bi", "Bi", "La", "La", "La", "La", "Bi", "Bi", "Bi"], "cell": [[5.497, 0.0, 0.0], [0.0, 5.497, 0.0], [0.0, 0.0, 47.54802]], "positions": [[1.398305, 1.369467, -0.23825], [1.37391, 1.37459, 8.081754], [1.355063, 1.389963, 16.15242], [4.12241, 1.37391, 8.081628], [4.106387, 1.358759, 16.158223], [1.415278, 4.162696, -0.222387], [1.37459, 4.12309, 8.081754], [1.387514, 4.138309, 16.145561], [4.12309, 4.12241, 8.081628], [4.134818, 4.108831, 16.169708], [5.576175, 0.016246, 2.017934], [5.496948, 1e-06, 10.102114], [5.51848, -0.004069, 18.179166], [2.685603, 2.747818, 2.053066], [2.748552, 2.748501, 10.102114], [2.720758, 2.736488, 18.175158], [1.36968, 1.372224, 4.074675], [1.37391, 1.37459, 12.122473], [1.621449, 1.11107, 20.332269], [4.131748, 1.37463, 4.021211], [4.12241, 1.37391, 12.122599], [4.31854, 1.559049, 20.136694], [1.366025, 4.131483, 4.069176], [1.37459, 4.12309, 12.122473], [1.187206, 3.92504, 20.226055], [4.127469, 4.137471, 4.015572], [4.12309, 4.12241, 12.122599], [3.882222, 4.34919, 20.220876], [-0.013268, 5.498416, 6.067714], [5.2e-05, 5.496999, 14.142959], [2.758418, 2.751806, 6.088539], [2.748448, 2.748499, 14.142959], [2.842272, 2.730939, 22.141846], [-0.014249, 0.038595, 0.135826], [0.0, 0.0, 8.081691], [0.000282, 0.000969, 16.148827], [2.7485, 2.7485, 8.081691], [2.745508, 2.748544, 16.155039], [0.007089, 0.005737, 4.132167], [0.0, 0.0, 12.122536], [-0.014133, 0.008199, 20.198184], [2.746529, 2.752722, 3.95968], [2.7485, 2.7485, 12.122536], [2.743513, 2.752763, 20.20666], [2.762409, 5.500185, 2.010272], [2.748511, 5.496994, 10.102114], [2.745651, 5.500881, 18.139023], [5.485795, 2.768007, 1.987236], [5.496989, 2.748494, 10.102114], [5.491098, 2.758773, 18.12912], [2.749776, 0.002037, 6.068104], [2.748489, 6e-06, 14.142959], [-0.000412, 2.751226, 6.067495], [1.1e-05, 2.748506, 14.142959], [0.008738, 2.736917, 22.369451], [1.410673, 1.339734, 24.107725], [1.163069, 1.584994, 31.642346], [1.153924, 1.593042, 39.454526], [4.041061, 1.263184, 24.313417], [3.906419, 1.161682, 32.231974], [3.895127, 1.156583, 39.993587], [4.112131, 1.36786, -0.003384], [1.50699, 4.225838, 24.051144], [1.590581, 4.335318, 31.696841], [1.582904, 4.33145, 39.490721], [4.106895, 4.134022, 24.345994], [4.333931, 3.912006, 32.286469], [4.319564, 3.926066, 40.063335], [4.135163, 4.123802, 0.005365], [0.275943, 0.167823, 26.167931], [0.373529, 0.149759, 33.912359], [0.343477, 0.156252, 41.674619], [2.393329, 2.759402, 26.169655], [2.302505, 2.785338, 33.912359], [2.334856, 2.773598, 41.684921], [1.092078, 1.651189, 28.287091], [1.163069, 1.584994, 36.182372], [1.079839, 1.648027, 43.853421], [3.853965, 1.109463, 27.870716], [3.906419, 1.161682, 35.592744], [3.850638, 1.093941, 43.431112], [1.634683, 4.380753, 28.305044], [1.590581, 4.335318, 36.127877], [1.653803, 4.396464, 43.823282], [4.41256, 3.84527, 27.831707], [4.333931, 3.912006, 35.53825], [4.415461, 3.835236, 43.413159], [5.364558, 5.48511, 22.145479], [5.14009, 5.345387, 30.026945], [5.123471, 5.347241, 37.808262], [5.238418, 5.334627, 45.529675], [3.176186, 2.7143, 30.024056], [3.194495, 2.711662, 37.808262], [3.095039, 2.747384, 45.528451], [0.024349, -0.052988, 24.176175], [0.0, 0.0, 31.964408], [-0.012776, -0.006082, 39.734381], [2.762432, 2.731725, 24.189774], [2.7485, 2.7485, 31.964408], [2.768881, 2.751321, 39.737448], [2.738568, 2.77533, 0.063958], [-0.02547, -0.017545, 28.086639], [0.0, 0.0, 35.860311], [0.024649, 0.008517, 43.609025], [2.792317, 2.770815, 28.080528], [2.7485, 2.7485, 35.860311], [2.70811, 2.722088, 43.628056], [2.783315, 5.385291, 26.079466], [2.793052, 5.320089, 33.912359], [2.80469, 5.312658, 41.690852], [5.64721, 2.444303, 26.163804], [5.485999, 2.513268, 33.912359], [5.556488, 2.484806, 41.673973], [2.769108, 0.008248, 22.4595], [2.692686, 0.186478, 30.018844], [2.703948, 0.176911, 37.808262], [2.730172, 0.093414, 45.625123], [-0.023085, 3.003746, 29.990537], [0.011001, 2.983732, 37.808262], [-0.164721, 3.004831, 45.477081]]}}, "run_times": ["r²SCAN relaxation of a strained layer in the DFT code, 4 runs (20 atoms): 33 to 66 s each on 16 vCPUs (AMD EPYC, Intel Xeon).", "r²SCAN bands and permittivity of a strained layer in the DFT code, 2 runs (20 atoms): 51 to 79 s each on 16 vCPUs (AMD EPYC, Intel Xeon).", "r²SCAN, HSE06, dielectric-dependent hybrid and spin–orbit levels of a strained layer in the DFT code, 2 runs (20 atoms): 119 to 143 s each on 16 vCPUs (AMD EPYC, Intel Xeon).", "r²SCAN relaxation of the superlattice (120 atoms): 352 s on 16 vCPUs (Intel Xeon)."]}